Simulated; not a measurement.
{"series": "Crystals in Pbam with 4+4+4+4 B, 4 Lu and 4 X in the primitive cell: Hall coefficients", "what_changes": "the element X, and at times its site or the structure's type", "about": "These values are gathered from the members' own records, and the series may have further members that aren't given here. A pair of members is compared in the methods that have both. The methods disagree on it if two put it in opposite orders, each by more than any stated margin, and it's otherwise too close to tell if one is within that margin. Signs are counted likewise. A percentage is null where the mean size is within the margin. Agreement between methods doesn't show that they're right.", "quantities": [{"quantity": "the mean weak-field Hall coefficient at 295 K, for equal mean free paths, in 1e-10 m³/C", "methods_and_checks": ["Plane-wave PAW DFT, on perfect crystals at zero pressure, some of which may really be disordered, or stable only at another pressure or temperature. The main method is r²SCAN. Every method takes the main one's 0 K lattice. The transport is semiclassical, and the scattering isn't calculated: all states are assumed to have equal paths. The mean is a third of the Hall tensor's trace, and is negative for electrons. Our Hall coefficients missed their lab check, which was fixed beforehand for equal paths. In 15 nonmagnetic compounds at room temperature, two of them silicides and none an aluminide, the main method's differed from the measured ones by a median 59%, with one sign wrong, and 5 of 14 elements' signs were wrong too. For equal times the compounds' differed by 57%, with no sign wrong. With the phonons' own scattering they differed by 39%, with no sign wrong, in the 14 that gave a value. Most of the measurements are of films or were read off figures, and three doubtful ones were left out. Other studies of three of our worst misses, which we looked for only afterwards, differ from those used by up to tenfold and lie nearer to ours, so these figures may overstate our errors up to twofold."], "members": [{"member": "LuAlB4 (Pbam)", "note": "The mean Hall coefficient's sign depends on the scattering: r²SCAN's for equal paths is the opposite of that for equal times, and so may be wrong. In r²SCAN its bands' parts of the mean Hall coefficient for equal paths nearly cancel, so unequal scattering could change even its sign. In r²SCAN its ρλ differs 2.4-fold between directions, so a polycrystal's Hall coefficient can lie far from this mean.", "r²SCAN": 0.007, "PBEsol": -0.226, "LAK": -0.24, "HSE06": -0.128, "r²SCAN with spin–orbit coupling": -0.111}, {"member": "LuNiB4 (Pbam)", "note": "In HSE06 the program warned of a possible lower state, with a gap or unpaired spins, though true metals can get that warning too. None was searched for. The mean Hall coefficient's sign depends on the scattering: r²SCAN's for equal paths is the opposite of that for equal times, and so may be wrong. In r²SCAN its bands' parts of the mean Hall coefficient for equal paths nearly cancel, so unequal scattering could change even its sign. In r²SCAN its ρλ differs 3-fold between directions, so a polycrystal's Hall coefficient can lie far from this mean.", "r²SCAN": -0.937, "PBEsol": -0.732, "LAK": -1.07, "HSE06": -1.92, "r²SCAN with spin–orbit coupling": -0.703}, {"member": "LuRuB4 (Pbam)", "r²SCAN": -6.08, "PBEsol": -6.98, "LAK": -6.39, "HSE06": -7.17, "r²SCAN with spin–orbit coupling": -6.1}], "agreement": {"margin": 0.05, "all methods": {"on_each_member's_sign": {"agree": 2, "disagree": 0, "too_close_to_tell": 1}, "on_each_pair's_order": {"agree": 3, "disagree": 0}}, "PBEsol against r²SCAN": {"on_each_member's_sign": {"agree": 2, "disagree": 0, "too_close_to_tell": 1}, "on_each_pair's_order": {"agree": 3, "disagree": 0}, "mean_difference": -0.309, "mean_absolute_difference_as_percent_of_the_mean_size": 19.0, "mean_absolute_difference_in_changes_between_members_as_percent_of_their_mean_size": 18.2}, "LAK against r²SCAN": {"on_each_member's_sign": {"agree": 2, "disagree": 0, "too_close_to_tell": 1}, "on_each_pair's_order": {"agree": 3, "disagree": 0}, "mean_difference": -0.23, "mean_absolute_difference_as_percent_of_the_mean_size": 9.8, "mean_absolute_difference_in_changes_between_members_as_percent_of_their_mean_size": 2.9}, "HSE06 against r²SCAN": {"on_each_member's_sign": {"agree": 2, "disagree": 0, "too_close_to_tell": 1}, "on_each_pair's_order": {"agree": 3, "disagree": 0}, "mean_difference": -0.736, "mean_absolute_difference_as_percent_of_the_mean_size": 31.4, "mean_absolute_difference_in_changes_between_members_as_percent_of_their_mean_size": 15.7}, "r²SCAN with spin–orbit coupling against r²SCAN": {"on_each_member's_sign": {"agree": 2, "disagree": 0, "too_close_to_tell": 1}, "on_each_pair's_order": {"agree": 3, "disagree": 0}, "mean_difference": 0.032, "mean_absolute_difference_as_percent_of_the_mean_size": 5.3, "mean_absolute_difference_in_changes_between_members_as_percent_of_their_mean_size": 5.8}}}, {"quantity": "the mean weak-field Hall coefficient at 295 K, for equal relaxation times, in 1e-10 m³/C", "methods_and_checks": ["Plane-wave PAW DFT, on perfect crystals at zero pressure, some of which may really be disordered, or stable only at another pressure or temperature. The main method is r²SCAN. Every method takes the main one's 0 K lattice. The transport is semiclassical, and the scattering isn't calculated: all states are assumed to have equal times. The mean is a third of the Hall tensor's trace, and is negative for electrons. Our Hall coefficients missed their lab check, which was fixed beforehand for equal paths. In 15 nonmagnetic compounds at room temperature, two of them silicides and none an aluminide, the main method's differed from the measured ones by a median 59%, with one sign wrong, and 5 of 14 elements' signs were wrong too. For equal times the compounds' differed by 57%, with no sign wrong. With the phonons' own scattering they differed by 39%, with no sign wrong, in the 14 that gave a value. Most of the measurements are of films or were read off figures, and three doubtful ones were left out. Other studies of three of our worst misses, which we looked for only afterwards, differ from those used by up to tenfold and lie nearer to ours, so these figures may overstate our errors up to twofold."], "members": [{"member": "LuAlB4 (Pbam)", "note": "The mean Hall coefficient's sign depends on the scattering: r²SCAN's for equal paths is the opposite of that for equal times, and so may be wrong. In r²SCAN its bands' parts of the mean Hall coefficient for equal paths nearly cancel, so unequal scattering could change even its sign. In r²SCAN its ρλ differs 2.4-fold between directions, so a polycrystal's Hall coefficient can lie far from this mean.", "r²SCAN": -1.82, "PBEsol": -2.16, "LAK": -1.64, "HSE06": -1.88, "r²SCAN with spin–orbit coupling": -2.07}, {"member": "LuNiB4 (Pbam)", "note": "In HSE06 the program warned of a possible lower state, with a gap or unpaired spins, though true metals can get that warning too. None was searched for. The mean Hall coefficient's sign depends on the scattering: r²SCAN's for equal paths is the opposite of that for equal times, and so may be wrong. In r²SCAN its bands' parts of the mean Hall coefficient for equal paths nearly cancel, so unequal scattering could change even its sign. In r²SCAN its ρλ differs 3-fold between directions, so a polycrystal's Hall coefficient can lie far from this mean.", "r²SCAN": 0.97, "PBEsol": 0.674, "LAK": 1.42, "HSE06": 1.9, "r²SCAN with spin–orbit coupling": 1.21}, {"member": "LuRuB4 (Pbam)", "r²SCAN": -6.0, "PBEsol": -6.46, "LAK": -6.22, "HSE06": -6.54, "r²SCAN with spin–orbit coupling": -6.08}], "agreement": {"margin": 0.05, "all methods": {"on_each_member's_sign": {"agree": 3, "disagree": 0}, "on_each_pair's_order": {"agree": 3, "disagree": 0}}, "PBEsol against r²SCAN": {"on_each_member's_sign": {"agree": 3, "disagree": 0}, "on_each_pair's_order": {"agree": 3, "disagree": 0}, "mean_difference": -0.365, "mean_absolute_difference_as_percent_of_the_mean_size": 12.5, "mean_absolute_difference_in_changes_between_members_as_percent_of_their_mean_size": 2.4}, "LAK against r²SCAN": {"on_each_member's_sign": {"agree": 3, "disagree": 0}, "on_each_pair's_order": {"agree": 3, "disagree": 0}, "mean_difference": 0.137, "mean_absolute_difference_as_percent_of_the_mean_size": 9.7, "mean_absolute_difference_in_changes_between_members_as_percent_of_their_mean_size": 9.6}, "HSE06 against r²SCAN": {"on_each_member's_sign": {"agree": 3, "disagree": 0}, "on_each_pair's_order": {"agree": 3, "disagree": 0}, "mean_difference": 0.11, "mean_absolute_difference_as_percent_of_the_mean_size": 17.4, "mean_absolute_difference_in_changes_between_members_as_percent_of_their_mean_size": 21.1}, "r²SCAN with spin–orbit coupling against r²SCAN": {"on_each_member's_sign": {"agree": 3, "disagree": 0}, "on_each_pair's_order": {"agree": 3, "disagree": 0}, "mean_difference": -0.03, "mean_absolute_difference_as_percent_of_the_mean_size": 6.5, "mean_absolute_difference_in_changes_between_members_as_percent_of_their_mean_size": 7.0}}}, {"quantity": "the transverse magnetoresistance at 295 K, in 10 T and for a path of 10 nm, in %", "methods_and_checks": ["Plane-wave PAW DFT, on perfect crystals at zero pressure, some of which may really be disordered, or stable only at another pressure or temperature. The main method is r²SCAN. Every method takes the main one's 0 K lattice. The transport is semiclassical, and the scattering isn't calculated: all states are assumed to have equal paths. It's a mean over three axes at right angles, and has no lab check."], "members": [{"member": "LuAlB4 (Pbam)", "r²SCAN": 4.2, "PBEsol": 4.1, "LAK": 4.2, "HSE06": 4.4, "r²SCAN with spin–orbit coupling": 5.4}, {"member": "LuNiB4 (Pbam)", "note": "In HSE06 the program warned of a possible lower state, with a gap or unpaired spins, though true metals can get that warning too. None was searched for.", "r²SCAN": 2.2, "PBEsol": 2.1, "LAK": 2.2, "HSE06": 2.0, "r²SCAN with spin–orbit coupling": 3.3}, {"member": "LuRuB4 (Pbam)", "r²SCAN": 1.1, "PBEsol": 1.5, "LAK": 1.1, "HSE06": 1.1, "r²SCAN with spin–orbit coupling": 1.9}], "agreement": {"margin": 0.01, "all methods": {"on_each_member's_sign": {"agree": 3, "disagree": 0}, "on_each_pair's_order": {"agree": 3, "disagree": 0}}, "PBEsol against r²SCAN": {"on_each_member's_sign": {"agree": 3, "disagree": 0}, "on_each_pair's_order": {"agree": 3, "disagree": 0}, "mean_difference": 0.0667, "mean_absolute_difference_as_percent_of_the_mean_size": 8.0, "mean_absolute_difference_in_changes_between_members_as_percent_of_their_mean_size": 16.1}, "LAK against r²SCAN": {"on_each_member's_sign": {"agree": 3, "disagree": 0}, "on_each_pair's_order": {"agree": 3, "disagree": 0}, "mean_difference": 0.0, "mean_absolute_difference_as_percent_of_the_mean_size": 0.0, "mean_absolute_difference_in_changes_between_members_as_percent_of_their_mean_size": 0.0}, "HSE06 against r²SCAN": {"on_each_member's_sign": {"agree": 3, "disagree": 0}, "on_each_pair's_order": {"agree": 3, "disagree": 0}, "mean_difference": 0.0, "mean_absolute_difference_as_percent_of_the_mean_size": 5.3, "mean_absolute_difference_in_changes_between_members_as_percent_of_their_mean_size": 12.9}, "r²SCAN with spin–orbit coupling against r²SCAN": {"on_each_member's_sign": {"agree": 3, "disagree": 0}, "on_each_pair's_order": {"agree": 3, "disagree": 0}, "mean_difference": 1.03, "mean_absolute_difference_as_percent_of_the_mean_size": 41.3, "mean_absolute_difference_in_changes_between_members_as_percent_of_their_mean_size": 12.9}}}]}